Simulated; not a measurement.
{"material": "GaN with Yb on 8.33% of the cation sites, stress-free", "wanted": "its permittivity, stiffness and piezoelectric constants", "series": ["GaN with 4 X on cation sites, in a cell of 48 formula units, stress-free: the element X changes", "GaN with n Yb on cation sites, in a cell of 48 formula units, stress-free: the number n changes"], "method": "Plane-wave PAW DFT in our DFT code, at 0 K, in a neutral periodic cell of 48 formula units, Ga44Yb4N48, with a smooth cutoff centred at 570 eV (510 in HSE06). Structures were searched with the learned potential PET-MAD, and relaxed on the forces of r²SCAN+rVV10. The cations are in one fixed quasi-random arrangement. The cell's a and c are relaxed, and it keeps its hexagonal shape. The 4f shell of Yb is held in the core. Values in r²SCAN, PBEsol, LDA and HSE06 are each relaxed again in that functional, on its own lattice. Gaps are between the last filled and the first empty level on four k-points that include Γ, after a search for lower electronic states. Optical permittivities and Born charges are by perturbation theory, on k-points that our DFT code refines. The ions' harmonic response, the stiffness and the Berry phases are by finite differences on a shifted 2×2×2 k-mesh, and in HSE06 on those four points.", "definitions": "Permittivities are relative and at fixed strain, stiffnesses are at fixed field, and piezoelectric constants are the proper ones. All are those of one domain, with no part from moving walls, hopping defects or a change of phase. Axis 3 is c, from a cation to the anion that it bonds along c, and the tensors are averaged about it. d33f = e33/C33 and e31f = e31 − e33·C13/C33 are a clamped film's, kt² = e33²/(e33² + ε₀·ε33·C33), and the sound speed is the longitudinal one at open circuit. The effective polar frequency is that at which one vibration with all the Born charges' strength would give the ions' part of the permittivity. The shifts are means along axis 3, for a field or a strain along it, and linearity is tested only there. Coordinations are Hoppe's effective ones.", "known_errors": ["Mean errors of r²SCAN+rVV10 against measurements at room temperature, with marks that were set beforehand: undoped wurtzites' stiffness, 5% on 15 values (mark 10%); undoped wurtzites' piezoelectric constants, 17% on 6 values (mark 20%); undoped wurtzites' static permittivity, 8% on 5 values (mark 15%); d33 in wurtzite alloys other than AlScN, 57% on 4 values (mark 30%), which misses; their gain in d33, 37% on 6 changes with doping (mark 50%); wurtzites' optical permittivity, 12% on 11 values (mark 10%) and 37% on 5 changes with doping (mark 50%), which misses.", "For GaN alone, the sizes were off by these amounts: static permittivity +0 to +1% (2 values); stiffness −2 to +5% (5 values); optical permittivity +1% (1 value).", "Most alloys' measured values are films' or resonators', and laboratories differ by up to about half, so that error may not all be the method's. Strained films, GaN's piezoelectric constants and hosts other than AlN, GaN and ZnO weren't checked against measurements.", "Against denser k-meshes, in three alloys, the semilocal permittivities, stiffnesses and e33 moved by 0.2% at most, and the shears' e by under 2%.", "In 8 polar cells VASP, along our DFT code's patterns of shifts, differed on average by 12.6% in the ions' part of ε33, 1.2% in e33 and 0.3% in C33.", "In 12 nitride alloys, the standard deviation between two or three quasi-random arrangements was 0 to 8% in e33, 1 to 12% in d33f and 0 to 5% in ε33."], "phases": {"wurtzite": {"static_permittivity_33": {"r²SCAN+rVV10": 11.23, "r²SCAN": 11.31, "PBEsol": 11.87, "LDA": 11.39, "HSE06": 10.97}, "static_permittivity_11": {"r²SCAN+rVV10": 9.87, "r²SCAN": 9.94, "PBEsol": 10.44, "LDA": 10.06, "HSE06": 9.58}, "optical_permittivity_33": {"r²SCAN+rVV10": 5.69, "r²SCAN": 5.68, "PBEsol": 6.2, "LDA": 6.0, "HSE06": 5.34}, "optical_permittivity_11": {"r²SCAN+rVV10": 5.53, "r²SCAN": 5.52, "PBEsol": 6.01, "LDA": 5.83, "HSE06": 5.21}, "e33_C_per_m2": {"r²SCAN+rVV10": 1.08, "r²SCAN": 1.01, "PBEsol": 1.03, "LDA": 1.1, "HSE06": 1.05}, "e31_C_per_m2": {"r²SCAN+rVV10": -0.5, "r²SCAN": -0.46, "PBEsol": -0.48, "LDA": -0.52, "HSE06": -0.47}, "e15_C_per_m2": {"r²SCAN+rVV10": -0.3, "r²SCAN": -0.28, "PBEsol": -0.29, "LDA": -0.31, "HSE06": -0.29}, "d33_pm_per_V": {"r²SCAN+rVV10": 4.6, "r²SCAN": 4.3, "PBEsol": 4.7, "LDA": 4.7, "HSE06": 4.4}, "d31_pm_per_V": {"r²SCAN+rVV10": -2.2, "r²SCAN": -2.0, "PBEsol": -2.2, "LDA": -2.2, "HSE06": -2.0}, "d15_pm_per_V": {"r²SCAN+rVV10": -3.5, "r²SCAN": -3.1, "PBEsol": -3.5, "LDA": -3.6, "HSE06": -3.1}, "d33f_pm_per_V": {"r²SCAN+rVV10": 3.18, "r²SCAN": 3.0, "PBEsol": 3.22, "LDA": 3.22, "HSE06": 3.13}, "e31f_C_per_m2": {"r²SCAN+rVV10": -0.85, "r²SCAN": -0.78, "PBEsol": -0.81, "LDA": -0.88, "HSE06": -0.81}, "thickness_coupling_kt2_percent": {"r²SCAN+rVV10": 3.3, "r²SCAN": 2.9, "PBEsol": 3.1, "LDA": 3.4, "HSE06": 3.3}, "C33_GPa": {"r²SCAN+rVV10": 338, "r²SCAN": 335, "PBEsol": 320, "LDA": 341, "HSE06": 337}, "C11_GPa": {"r²SCAN+rVV10": 328, "r²SCAN": 325, "PBEsol": 310, "LDA": 330, "HSE06": 331}, "C12_GPa": {"r²SCAN+rVV10": 137, "r²SCAN": 132, "PBEsol": 129, "LDA": 139, "HSE06": 133}, "C13_GPa": {"r²SCAN+rVV10": 110, "r²SCAN": 106, "PBEsol": 104, "LDA": 113, "HSE06": 107}, "C44_GPa": {"r²SCAN+rVV10": 88, "r²SCAN": 89, "PBEsol": 83, "LDA": 87, "HSE06": 91}, "sound_speed_along_c_km_per_s": {"r²SCAN+rVV10": 7.31, "r²SCAN": 7.29, "PBEsol": 7.11, "LDA": 7.26, "HSE06": 7.32}, "gap_eV": {"r²SCAN+rVV10": 2.39, "r²SCAN": 2.38, "PBEsol": 1.93, "LDA": 2.17, "HSE06": 3.19}, "lattice_constants_A": {"r²SCAN+rVV10": [3.224, 5.205], "r²SCAN": [3.231, 5.217], "PBEsol": [3.229, 5.215], "LDA": [3.198, 5.169], "HSE06": [3.233, 5.211]}, "what_explains_them_in_r²SCAN+rVV10": {"c_over_a": 1.614, "mean_u": 0.379, "least_and_most_buckling_of_a_column_A": [0.51, 0.67], "volume_per_cation_site_A3": 23.43, "density_g_per_cm3": 6.544, "by_element": {"Ga": {"coordination": 4.0, "bond_A": 1.951, "bader_charge_e": 1.66, "born_charge_11_33_e": [2.65, 2.78], "shift_against_N_pm_per_MV_per_cm": 0.24, "shift_against_N_pm_per_percent_of_strain": 0.78}, "Yb": {"coordination": 4.0, "bond_A": 2.161, "bader_charge_e": 1.94, "born_charge_11_33_e": [2.91, 3.24], "shift_against_N_pm_per_MV_per_cm": 0.4, "shift_against_N_pm_per_percent_of_strain": 3.14}, "N": {"coordination": 3.9, "bond_A": 1.959, "bader_charge_e": -1.68, "born_charge_11_33_e": [-2.67, -2.82]}}, "largest_shear_stress_that_the_held_shape_leaves_GPa": 0.3, "effective_polar_frequency_11_33_per_cm": [542, 505], "ions'_part_of_the_permittivity_33": {"linear": 5.54, "between fields of ±1 MV/cm": 5.54}, "with_the_ions_clamped": {"e33_C_per_m2": -0.86, "C33_GPa": 429}, "ions'_part_of_e33_C_per_m2": {"linear": 1.94, "between strains of ±0.5%": 1.94}}}}, "changes": {"from": "GaN, stress-free", "the wurtzite phase's static permittivity along c": {"r²SCAN+rVV10": 0.69, "r²SCAN": 0.68, "PBEsol": 0.68, "LDA": 0.69, "HSE06": 0.69, "methods_agree_on_the_sign": "yes"}, "the wurtzite phase's e33, in C/m²": {"r²SCAN+rVV10": 0.29, "r²SCAN": 0.28, "PBEsol": 0.28, "LDA": 0.29, "HSE06": 0.28, "methods_agree_on_the_sign": "yes"}, "the wurtzite phase's d33 with its plane clamped, in pm/V": {"r²SCAN+rVV10": 1.22, "r²SCAN": 1.18, "PBEsol": 1.26, "LDA": 1.24, "HSE06": 1.21, "methods_agree_on_the_sign": "yes"}, "the wurtzite phase's thickness coupling kt², in %": {"r²SCAN+rVV10": 1.7, "r²SCAN": 1.5, "PBEsol": 1.6, "LDA": 1.7, "HSE06": 1.7, "methods_agree_on_the_sign": "yes"}, "the wurtzite phase's C33, in GPa": {"r²SCAN+rVV10": -66, "r²SCAN": -64, "PBEsol": -62, "LDA": -68, "HSE06": -64, "methods_agree_on_the_sign": "yes"}}, "r²SCAN+rVV10_structure_of_the_wurtzite_phase": {"cell_A": [[9.673, 0.0, 0.0], [0.0, 11.169, 0.0], [0.0, 0.0, 10.41]], "fractional_positions": {"Ga": "0.9992 0.0018 0.0002; 0.1653 0.2504 0.9989; 0.0014 0.1668 0.2508; 0.1589 0.4150 0.2472; 0.9947 0.9997 0.5006; 0.1608 0.2515 0.5006; 0.9998 0.1672 0.7497; 0.1636 0.4182 0.7531; 0.9984 0.5005 0.9999; 0.1646 0.7495 0.0000; 0.0024 0.6672 0.2506; 0.1605 0.9155 0.2466; 0.9939 0.4984 0.5011; 0.1595 0.7532 0.5006; 0.0005 0.6656 0.7497; 0.1631 0.9163 0.7553; 0.3323 0.0002 0.0026; 0.5004 0.2473 0.0042; 0.3300 0.1713 0.2477; 0.5054 0.4089 0.2500; 0.5059 0.2453 0.4967; 0.3312 0.1616 0.7533; 0.3315 0.5013 0.0088; 0.4962 0.7523 0.9957; 0.3294 0.6766 0.2484; 0.5015 0.9197 0.2463; 0.5052 0.7532 0.5052; 0.3284 0.6700 0.7518; 0.5008 0.9171 0.7541; 0.6683 0.0003 0.9998; 0.8340 0.2489 0.0002; 0.6695 0.1642 0.2500; 0.8360 0.4109 0.2507; 0.6736 0.9978 0.4999; 0.8336 0.2488 0.4999; 0.6688 0.1604 0.7494; 0.8382 0.4157 0.7512; 0.6686 0.4961 0.0014; 0.8384 0.7530 0.9976; 0.8380 0.9204 0.2499; 0.6764 0.4993 0.5032; 0.8350 0.7505 0.5042; 0.6714 0.6697 0.7522; 0.8358 0.9174 0.7508", "Yb": "0.3330 0.9998 0.4936; 0.5001 0.4130 0.7488; 0.3295 0.5035 0.4822; 0.6668 0.6683 0.2454", "N": "0.0004 0.0042 0.1869; 0.1643 0.2511 0.1856; 0.9984 0.1642 0.4396; 0.1439 0.4092 0.4317; 0.0003 0.0016 0.6896; 0.1672 0.2506 0.6906; 0.9999 0.1671 0.9375; 0.1664 0.4176 0.9427; 0.9967 0.5015 0.1872; 0.1635 0.7501 0.1864; 0.9979 0.6637 0.4399; 0.1463 0.9117 0.4318; 0.0002 0.4994 0.6896; 0.1633 0.7528 0.6896; 0.0005 0.6656 0.9370; 0.1650 0.9165 0.9433; 0.3302 0.0025 0.1947; 0.5010 0.2443 0.1905; 0.3310 0.1856 0.4326; 0.5204 0.4092 0.4399; 0.3304 0.9956 0.7025; 0.4999 0.2286 0.6826; 0.3327 0.1670 0.9419; 0.4969 0.4159 0.9566; 0.3333 0.5015 0.2028; 0.4843 0.7602 0.1793; 0.3332 0.6921 0.4344; 0.5203 0.9111 0.4321; 0.3183 0.5083 0.6901; 0.4999 0.7502 0.6945; 0.3310 0.6662 0.9404; 0.5005 0.9193 0.9411; 0.6696 0.9997 0.1869; 0.8356 0.2466 0.1885; 0.6712 0.1622 0.4376; 0.8342 0.4135 0.4384; 0.6690 0.9956 0.6890; 0.8326 0.2492 0.6888; 0.6670 0.1668 0.9385; 0.8345 0.4147 0.9387; 0.6701 0.4835 0.1859; 0.8508 0.7599 0.1830; 0.6686 0.6655 0.4536; 0.8347 0.9144 0.4385; 0.6837 0.5072 0.6893; 0.8369 0.7526 0.6922; 0.6676 0.6667 0.9447; 0.8342 0.9186 0.9378"}}, "run_times": ["one phase's search with PET-MAD, and its r²SCAN+rVV10 relaxations in our DFT code, 2 runs (96 atoms): 151 to 160 s each on 8 vCPUs (AMD EPYC).", "r²SCAN+rVV10 relaxations and responses to fields and strains, for 1 phase, in our DFT code (96 atoms): 106 s on one H200.", "the phases relaxed again in r²SCAN, in our DFT code, with steps from PET-MAD (96 atoms): 75 s on 8 vCPUs (AMD EPYC).", "r²SCAN relaxations and responses to fields and strains, for 1 phase, in our DFT code (96 atoms): 73 s on one H200.", "the phases relaxed again in PBEsol, in our DFT code, with steps from PET-MAD (96 atoms): 45 s on 8 vCPUs (AMD EPYC).", "PBEsol relaxations and responses to fields and strains, for 1 phase, in our DFT code (96 atoms): 78 s on one H200.", "the phases relaxed again in LDA, in our DFT code, with steps from PET-MAD (96 atoms): 35 s on 8 vCPUs (AMD EPYC).", "LDA relaxations and responses to fields and strains, for 1 phase, in our DFT code (96 atoms): 53 s on one H200.", "HSE06 relaxations and responses to fields and strains, for 1 phase, in our DFT code (96 atoms): 204 s on one H200."]}